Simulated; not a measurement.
{"material": "amorphous Ga₂Hf₂O₇ on GaAs", "family": "amorphous insulators on silicon, germanium and other cubic channels", "design": {"channel": "GaAs", "host": "Ga", "guest": "Hf", "share": 0.5, "nitrogen": 0}, "what": "one periodic stack of amorphous Ga₂Hf₂O₇ and GaAs(001), with two interfaces", "formula": "Ga74Hf26As40O103", "method": "A stack is periodic, with two abrupt interfaces on GaAs(001), and has no native oxide, interlayer, hydrogen or fixed charge. Both of the channel's faces end in Ga. The insulator has just enough extra anions to take the electrons of the faces' cut bonds. The insulator was melted and quenched between the faces by the learned potential PET-MAD, with every mass set to 25 u, under restraints that keep the channel whole, its back bonds free of anions, the anions apart and the film unpolarised. Then r²SCAN relaxed it for up to about eight steps at one k-point, with the channel's inner planes held, and lined up the two sides by the potentials at their atoms. The insulator's edges are medians over 6 cells of the glass alone, which PET-MAD quenched and r²SCAN relaxed. They are from PBE0 with 1/ε∞ of exact exchange, in one snapshot of PET-MAD's zero-point and 300 K vibrations. The channel's edges are HSE06's at r²SCAN's lattice, with the valence edge raised as spin–orbit coupling raises r²SCAN's. The code is our DFT code, but for the channel's lattice and spin–orbit shift and the glass's ε∞, which are VASP's.", "check_against_measurements": {"summary": "This method failed its check, against internal photoemission from one group on 12 channels and photoemission from seven groups on silicon. Between channels, a change in the insulator's conduction edge over the channel's valence edge was 0.68 eV off (root mean square), where 0.5 was allowed and predicting no change gives 0.70. A change of insulator was 0.69 eV off for electrons, against 0.64, and 0.87 for holes, against 0.92. Without silica, both were about twice as far off as predicting no change. Against internal photoemission, the conduction edges of insulators other than silica lay 0.5 eV too low on silicon, on average, and 0.5 eV too high on germanium. Barriers for holes were 0.7 eV too high on average, and Al₂O₃'s and HfO₂'s on silicon 0.9 to 2.3 eV too high. Nine of the alloy channels weren't compared, SiGe among them. The channel's gap, which the barrier for electrons subtracts, is unchecked, as are the density, the permittivity and the bonds.", "properties": {}}, "caveats": ["The potential feels no long-range field, and it sets where the ions near the interface end up, and so the interface's dipole. Melting eight pairs again in r²SCAN moved their mean barriers by up to 0.7 eV, and the standard errors leave that out.", "A stack has a gap if r²SCAN gives it over 0.3 eV at its one k-point. The others are averaged in, and the mean is unsound if they are the majority.", "By our own rule, a cell is partly crystallised if its cations' strongest Bragg peak is over half a perfect crystal's. Glassy ones have 0.15 to 0.4 of it, and some lie between.", "The hybrid's gaps of these glasses can miss those of real films by about 2 eV either way. Silica's is 9.9 eV against a measured 8.9 (Afanas'ev and Stesmans, 2000)."], "this_stack": {"electron_barrier_ev": 1.25, "hole_barrier_ev": 3.115, "r2scan_gap_at_one_k_point_ev": 1.599}, "mean_of_all_stacks": {"electron_barrier_ev": 1.384, "hole_barrier_ev": 2.981, "percent_with_a_gap": 100.0}, "partly_crystallised": false, "strongest_bragg_peak_of_the_cations": 0.233, "mean_atom_of_the_channel_faces": {"bonds_to_insulator_anions": 2.062, "bonds_to_insulator_cations": 0.062, "bonds_along_the_face": 0.0, "share_with_under_four_bonds": 0.0}, "largest_force_left_ev_angstrom": 0.498, "quench_ps": 14.7, "structure_from_learned_potential": {"lattice_angstrom": [[11.336, 0.0, 0.0], [0.0, 11.336, 0.0], [0.0, 0.0, 31.999]], "sites_fractional": [["Ga", 0.0263, 0.9933, 0.4403], ["Ga", 0.2518, 0.188, 0.4655], ["Ga", 0.0257, 0.4904, 0.4375], ["Ga", 0.2292, 0.7055, 0.4467], ["Ga", 0.5288, 0.0144, 0.4437], ["Ga", 0.8011, 0.2635, 0.4418], ["Ga", 0.5007, 0.4779, 0.4533], ["Ga", 0.797, 0.7918, 0.4433], ["As", 0.149, 0.3629, 0.3969], ["As", 0.3769, 0.1253, 0.405], ["As", 0.1324, 0.853, 0.3984], ["As", 0.389, 0.6186, 0.4045], ["As", 0.6354, 0.3701, 0.4049], ["As", 0.9039, 0.1278, 0.395], ["As", 0.6362, 0.8744, 0.3993], ["As", 0.8873, 0.6299, 0.4026], ["Ga", 0.0139, 0.2635, 0.3519], ["Ga", 0.2537, 0.9986, 0.3571], ["Ga", 0.9992, 0.7477, 0.3528], ["Ga", 0.2556, 0.5024, 0.3556], ["Ga", 0.5038, 0.2526, 0.3576], ["Ga", 0.7577, 0.0061, 0.3553], ["Ga", 0.5034, 0.7497, 0.3565], ["Ga", 0.7502, 0.5029, 0.3579], ["As", 0.125, 0.125, 0.31], ["As", 0.375, 0.375, 0.31], ["As", 0.125, 0.625, 0.31], ["As", 0.375, 0.875, 0.31], ["As", 0.625, 0.125, 0.31], ["As", 0.875, 0.375, 0.31], ["As", 0.625, 0.625, 0.31], ["As", 0.875, 0.875, 0.31], ["Ga", 0.0, 0.0, 0.2657], ["Ga", 0.25, 0.25, 0.2657], ["Ga", 0.0, 0.5, 0.2657], ["Ga", 0.25, 0.75, 0.2657], ["Ga", 0.5, 0.0, 0.2657], ["Ga", 0.75, 0.25, 0.2657], ["Ga", 0.5, 0.5, 0.2657], ["Ga", 0.75, 0.75, 0.2657], ["As", 0.125, 0.375, 0.2214], ["As", 0.375, 0.125, 0.2214], ["As", 0.125, 0.875, 0.2214], ["As", 0.375, 0.625, 0.2214], ["As", 0.625, 0.375, 0.2214], ["As", 0.875, 0.125, 0.2214], ["As", 0.625, 0.875, 0.2214], ["As", 0.875, 0.625, 0.2214], ["Ga", 0.0, 0.25, 0.1771], ["Ga", 0.25, 0.0, 0.1771], ["Ga", 0.0, 0.75, 0.1771], ["Ga", 0.25, 0.5, 0.1771], ["Ga", 0.5, 0.25, 0.1771], ["Ga", 0.75, 0.0, 0.1771], ["Ga", 0.5, 0.75, 0.1771], ["Ga", 0.75, 0.5, 0.1771], ["As", 0.125, 0.125, 0.1329], ["As", 0.375, 0.375, 0.1329], ["As", 0.125, 0.625, 0.1329], ["As", 0.375, 0.875, 0.1329], ["As", 0.625, 0.125, 0.1329], ["As", 0.875, 0.375, 0.1329], ["As", 0.625, 0.625, 0.1329], ["As", 0.875, 0.875, 0.1329], ["Ga", 0.9993, 0.0019, 0.0893], ["Ga", 0.2468, 0.2545, 0.086], ["Ga", 0.9941, 0.505, 0.0868], ["Ga", 0.2457, 0.7543, 0.0884], ["Ga", 0.496, 0.0056, 0.0862], ["Ga", 0.7424, 0.2577, 0.0888], ["Ga", 0.4975, 0.5013, 0.0915], ["Ga", 0.7451, 0.7564, 0.0881], ["As", 0.1162, 0.3815, 0.0397], ["As", 0.3748, 0.1355, 0.0389], ["As", 0.1299, 0.8882, 0.0434], ["As", 0.3701, 0.6199, 0.0478], ["As", 0.62, 0.3909, 0.0453], ["As", 0.8655, 0.1261, 0.0475], ["As", 0.6249, 0.8833, 0.042], ["As", 0.8653, 0.632, 0.0425], ["Ga", 0.9952, 0.2335, 0.0023], ["Ga", 0.2228, 0.0374, 0.9955], ["Ga", 0.9822, 0.7786, 0.0059], ["Ga", 0.2681, 0.4905, 0.9989], ["Ga", 0.4906, 0.2842, 0.9977], ["Ga", 0.7673, 0.9963, 0.9973], ["Ga", 0.496, 0.7438, 0.0063], ["Ga", 0.7175, 0.5321, 0.9965], ["Hf", 0.9811, 0.2928, 0.516], ["O", 0.2708, 0.0203, 0.9402], ["O", 0.237, 0.5305, 0.9407], ["O", 0.0974, 0.7508, 0.5943], ["O", 0.8736, 0.8146, 0.7239], ["O", 0.0223, 0.9672, 0.8056], ["Hf", 0.3776, 0.8845, 0.9239], ["O", 0.58, 0.2451, 0.5629], ["O", 0.0191, 0.3393, 0.7965], ["Ga", 0.7753, 0.8194, 0.6763], ["O", 0.1598, 0.0448, 0.4733], ["O", 0.1584, 0.1008, 0.8562], ["O", 0.8571, 0.5254, 0.7283], ["O", 0.5993, 0.6408, 0.9746], ["O", 0.2039, 0.2555, 0.9136], ["O", 0.6915, 0.4327, 0.6263], ["Ga", 0.1361, 0.2349, 0.7124], ["Hf", 0.1561, 0.1374, 0.602], ["O", 0.7873, 0.3991, 0.7856], ["O", 0.8907, 0.8951, 0.573], ["Hf", 0.4081, 0.6808, 0.5848], ["Hf", 0.9194, 0.8339, 0.9166], ["O", 0.2477, 0.8741, 0.8003], ["Hf", 0.04, 0.1505, 0.806], ["O", 0.0938, 0.1239, 0.9776], ["O", 0.6158, 0.6775, 0.8705], ["O", 0.4652, 0.8361, 0.768], ["O", 0.7789, 0.8728, 0.8003], ["Hf", 0.9114, 0.3407, 0.742], ["Hf", 0.7943, 0.2718, 0.8325], ["Hf", 0.8371, 0.1125, 0.6787], ["O", 0.9963, 0.7135, 0.5142], ["O", 0.0769, 0.6705, 0.6889], ["Ga", 0.791, 0.5637, 0.6179], ["Hf", 0.5393, 0.4511, 0.6677], ["O", 0.7483, 0.754, 0.4976], ["Ga", 0.0002, 0.6315, 0.8379], ["Ga", 0.8501, 0.5351, 0.9037], ["O", 0.5617, 0.932, 0.8428], ["O", 0.772, 0.154, 0.6179], ["O", 0.3433, 0.1114, 0.5968], ["O", 0.784, 0.452, 0.9531], ["O", 0.6229, 0.8357, 0.6986], ["O", 0.8086, 0.9518, 0.6472], ["O", 0.013, 0.5598, 0.8968], ["O", 0.1621, 0.9763, 0.5628], ["Ga", 0.7747, 0.0402, 0.4886], ["O", 0.1608, 0.1633, 0.7619], ["O", 0.4005, 0.1484, 0.8267], ["O", 0.1542, 0.5689, 0.4728], ["Hf", 0.4333, 0.9645, 0.6209], ["O", 0.1541, 0.3, 0.49], ["O", 0.5466, 0.7284, 0.5486], ["O", 0.2086, 0.5527, 0.6369], ["Hf", 0.7508, 0.2711, 0.9305], ["O", 0.2713, 0.6094, 0.5499], ["O", 0.6262, 0.2461, 0.8047], ["O", 0.4602, 0.5437, 0.6158], ["Hf", 0.2839, 0.9639, 0.5179], ["O", 0.3674, 0.3749, 0.974], ["Hf", 0.6837, 0.52, 0.7559], ["O", 0.5908, 0.9562, 0.5973], ["O", 0.8612, 0.3396, 0.5671], ["O", 0.0201, 0.782, 0.8641], ["O", 0.0278, 0.9763, 0.9051], ["Ga", 0.4226, 0.2256, 0.559], ["Ga", 0.406, 0.1871, 0.6864], ["O", 0.3156, 0.3722, 0.7917], ["O", 0.771, 0.8757, 0.8838], ["Ga", 0.866, 0.7619, 0.5398], ["O", 0.9255, 0.2442, 0.9485], ["Hf", 0.4246, 0.9738, 0.8095], ["Hf", 0.4587, 0.3211, 0.8176], ["O", 0.3426, 0.1431, 0.5146], ["O", 0.7936, 0.3885, 0.8801], ["O", 0.0672, 0.4387, 0.5444], ["Hf", 0.2883, 0.3869, 0.6338], ["Ga", 0.5356, 0.6229, 0.8249], ["Ga", 0.6615, 0.6327, 0.5231], ["O", 0.4552, 0.3004, 0.6456], ["O", 0.7068, 0.9755, 0.5353], ["O", 0.6586, 0.1035, 0.4567], ["O", 0.4761, 0.0667, 0.9117], ["O", 0.5621, 0.8582, 0.9282], ["Ga", 0.0412, 0.9068, 0.5948], ["Ga", 0.141, 0.7032, 0.5346], ["Hf", 0.3132, 0.7305, 0.7739], ["Ga", 0.4969, 0.7347, 0.6885], ["O", 0.9185, 0.3838, 0.4637], ["O", 0.6092, 0.3926, 0.7228], ["Ga", 0.5571, 0.8964, 0.5393], ["Hf", 0.6346, 0.1933, 0.7458], ["O", 0.8712, 0.1826, 0.7815], ["Hf", 0.6421, 0.8928, 0.7586], ["Ga", 0.3002, 0.3874, 0.9203], ["O", 0.9823, 0.1922, 0.7], ["Ga", 0.7127, 0.2929, 0.5907], ["O", 0.1186, 0.3142, 0.6225], ["O", 0.3761, 0.4122, 0.4819], ["O", 0.8382, 0.6199, 0.8459], ["O", 0.8183, 0.6815, 0.6547], ["O", 0.6502, 0.6868, 0.7862], ["Hf", 0.2389, 0.4435, 0.5167], ["Hf", 0.1486, 0.9092, 0.8548], ["Ga", 0.9492, 0.6615, 0.7246], ["O", 0.3478, 0.7194, 0.7094], ["Hf", 0.1637, 0.4443, 0.783], ["O", 0.0589, 0.0251, 0.6341], ["Hf", 0.0513, 0.1519, 0.9121], ["O", 0.3805, 0.8762, 0.5649], ["O", 0.9517, 0.5212, 0.6225], ["O", 0.3833, 0.6533, 0.821], ["O", 0.4666, 0.2236, 0.7362], ["Ga", 0.7561, 0.9973, 0.5929], ["O", 0.8527, 0.1827, 0.4931], ["O", 0.0428, 0.7394, 0.9538], ["O", 0.4349, 0.0331, 0.6759], ["O", 0.2327, 0.7988, 0.4967], ["O", 0.2503, 0.2246, 0.6715], ["O", 0.4678, 0.9424, 0.4932], ["O", 0.8775, 0.8854, 0.9776], ["O", 0.3999, 0.3266, 0.8789], ["O", 0.2355, 0.7794, 0.8985], ["Hf", 0.6389, 0.0076, 0.8955], ["Ga", 0.2467, 0.5919, 0.6946], ["Hf", 0.3313, 0.1398, 0.8858], ["O", 0.3726, 0.8128, 0.9788], ["O", 0.7064, 0.1724, 0.8775], ["O", 0.8832, 0.9288, 0.4655], ["O", 0.584, 0.6016, 0.6997], ["O", 0.5609, 0.4724, 0.8058], ["O", 0.0865, 0.3924, 0.7233], ["Ga", 0.9299, 0.8568, 0.7797], ["O", 0.9906, 0.7054, 0.7807], ["O", 0.8057, 0.684, 0.9284], ["O", 0.3267, 0.9605, 0.8653], ["Ga", 0.0645, 0.6343, 0.6336], ["O", 0.7311, 0.0706, 0.9483], ["O", 0.733, 0.0386, 0.7235], ["Ga", 0.7424, 0.7528, 0.8398], ["O", 0.1369, 0.5547, 0.828], ["O", 0.6048, 0.5169, 0.494], ["Ga", 0.1387, 0.6514, 0.9178], ["O", 0.7719, 0.2577, 0.7063], ["O", 0.3586, 0.4664, 0.6869], ["O", 0.3158, 0.353, 0.57], ["O", 0.557, 0.0395, 0.7705], ["Ga", 0.6468, 0.7197, 0.9258], ["O", 0.4355, 0.785, 0.6363], ["O", 0.7764, 0.6353, 0.5656], ["O", 0.2128, 0.5911, 0.751], ["O", 0.9475, 0.1979, 0.8625], ["O", 0.0497, 0.1831, 0.5579], ["Ga", 0.0002, 0.3908, 0.5945], ["O", 0.5974, 0.2779, 0.9561]]}, "structure_after_r2scan": {"lattice_angstrom": [[11.336, 0.0, 0.0], [0.0, 11.336, 0.0], [0.0, 0.0, 31.999]], "sites_fractional": [["Ga", 0.015, 0.9906, 0.4393], ["Ga", 0.2378, 0.1802, 0.4628], ["Ga", 0.0147, 0.4959, 0.4354], ["Ga", 0.2198, 0.7105, 0.4444], ["Ga", 0.5157, 0.0109, 0.4452], ["Ga", 0.7976, 0.2715, 0.4396], ["Ga", 0.4956, 0.4799, 0.4495], ["Ga", 0.7828, 0.7911, 0.4465], ["As", 0.1434, 0.3652, 0.3972], ["As", 0.3693, 0.1211, 0.4043], ["As", 0.1252, 0.8549, 0.3968], ["As", 0.383, 0.6228, 0.4038], ["As", 0.63, 0.369, 0.403], ["As", 0.8971, 0.1285, 0.3945], ["As", 0.628, 0.8731, 0.4002], ["As", 0.8759, 0.6331, 0.4031], ["Ga", 0.0125, 0.2617, 0.3518], ["Ga", 0.2502, 0.9965, 0.3561], ["Ga", 0.9943, 0.7448, 0.3526], ["Ga", 0.2535, 0.5016, 0.3556], ["Ga", 0.4999, 0.2482, 0.3572], ["Ga", 0.7528, 0.0028, 0.3558], ["Ga", 0.5006, 0.7486, 0.3561], ["Ga", 0.7472, 0.5018, 0.3572], ["As", 0.125, 0.125, 0.31], ["As", 0.375, 0.375, 0.31], ["As", 0.125, 0.625, 0.31], ["As", 0.375, 0.875, 0.31], ["As", 0.625, 0.125, 0.31], ["As", 0.875, 0.375, 0.31], ["As", 0.625, 0.625, 0.31], ["As", 0.875, 0.875, 0.31], ["Ga", 0.0, 0.0, 0.2657], ["Ga", 0.25, 0.25, 0.2657], ["Ga", 0.0, 0.5, 0.2657], ["Ga", 0.25, 0.75, 0.2657], ["Ga", 0.5, 0.0, 0.2657], ["Ga", 0.75, 0.25, 0.2657], ["Ga", 0.5, 0.5, 0.2657], ["Ga", 0.75, 0.75, 0.2657], ["As", 0.125, 0.375, 0.2214], ["As", 0.375, 0.125, 0.2214], ["As", 0.125, 0.875, 0.2214], ["As", 0.375, 0.625, 0.2214], ["As", 0.625, 0.375, 0.2214], ["As", 0.875, 0.125, 0.2214], ["As", 0.625, 0.875, 0.2214], ["As", 0.875, 0.625, 0.2214], ["Ga", 0.0, 0.25, 0.1771], ["Ga", 0.25, 0.0, 0.1771], ["Ga", 0.0, 0.75, 0.1771], ["Ga", 0.25, 0.5, 0.1771], ["Ga", 0.5, 0.25, 0.1771], ["Ga", 0.75, 0.0, 0.1771], ["Ga", 0.5, 0.75, 0.1771], ["Ga", 0.75, 0.5, 0.1771], ["As", 0.125, 0.125, 0.1329], ["As", 0.375, 0.375, 0.1329], ["As", 0.125, 0.625, 0.1329], ["As", 0.375, 0.875, 0.1329], ["As", 0.625, 0.125, 0.1329], ["As", 0.875, 0.375, 0.1329], ["As", 0.625, 0.625, 0.1329], ["As", 0.875, 0.875, 0.1329], ["Ga", 0.0003, 0.0002, 0.0888], ["Ga", 0.2486, 0.2516, 0.086], ["Ga", 0.9959, 0.5022, 0.0869], ["Ga", 0.2471, 0.7526, 0.0883], ["Ga", 0.4978, 0.0026, 0.0861], ["Ga", 0.7445, 0.2549, 0.0888], ["Ga", 0.499, 0.4994, 0.0911], ["Ga", 0.7475, 0.7529, 0.0878], ["As", 0.1154, 0.3755, 0.0395], ["As", 0.3752, 0.1301, 0.0386], ["As", 0.1298, 0.8837, 0.0426], ["As", 0.3691, 0.6154, 0.0474], ["As", 0.623, 0.3875, 0.045], ["As", 0.8634, 0.1203, 0.0463], ["As", 0.6249, 0.8771, 0.0414], ["As", 0.866, 0.6257, 0.0418], ["Ga", 0.9948, 0.2271, 0.0018], ["Ga", 0.2232, 0.0306, 0.995], ["Ga", 0.9839, 0.7707, 0.0052], ["Ga", 0.2671, 0.4838, 0.9995], ["Ga", 0.4928, 0.2788, 0.9986], ["Ga", 0.7677, 0.9867, 0.9961], ["Ga", 0.4967, 0.7361, 0.0057], ["Ga", 0.72, 0.5247, 0.9951], ["Hf", 0.9681, 0.2973, 0.515], ["O", 0.2668, 0.0103, 0.9391], ["O", 0.2335, 0.5195, 0.9408], ["O", 0.0706, 0.7477, 0.5888], ["O", 0.8818, 0.8049, 0.7203], ["O", 0.0203, 0.9535, 0.8049], ["Hf", 0.376, 0.8736, 0.9233], ["O", 0.5719, 0.2371, 0.561], ["O", 0.0284, 0.3222, 0.7949], ["Ga", 0.7725, 0.806, 0.6755], ["O", 0.1468, 0.0391, 0.4726], ["O", 0.1575, 0.0887, 0.8564], ["O", 0.8599, 0.5116, 0.7282], ["O", 0.5999, 0.6325, 0.9738], ["O", 0.2024, 0.2448, 0.913], ["O", 0.6807, 0.419, 0.6278], ["Ga", 0.1356, 0.2102, 0.7112], ["Hf", 0.1492, 0.1359, 0.6061], ["O", 0.7961, 0.3851, 0.7869], ["O", 0.8719, 0.8874, 0.5722], ["Hf", 0.3784, 0.6756, 0.5817], ["Hf", 0.9187, 0.8225, 0.9159], ["O", 0.2441, 0.8597, 0.8], ["Hf", 0.0414, 0.1367, 0.8062], ["O", 0.0935, 0.1169, 0.9774], ["O", 0.6149, 0.6718, 0.8689], ["O", 0.4621, 0.825, 0.7687], ["O", 0.7773, 0.8604, 0.7973], ["Hf", 0.9158, 0.3235, 0.7415], ["Hf", 0.7911, 0.2534, 0.8317], ["Hf", 0.8334, 0.0995, 0.6764], ["O", 0.9651, 0.7031, 0.5103], ["O", 0.0762, 0.6523, 0.6861], ["Ga", 0.7862, 0.5468, 0.6184], ["Hf", 0.5332, 0.4241, 0.6734], ["O", 0.7143, 0.7651, 0.5028], ["Ga", 0.0001, 0.6182, 0.8356], ["Ga", 0.8492, 0.5215, 0.9013], ["O", 0.5636, 0.9304, 0.8387], ["O", 0.7595, 0.1458, 0.6167], ["O", 0.3354, 0.0973, 0.5907], ["O", 0.7825, 0.4415, 0.9513], ["O", 0.6229, 0.8159, 0.7006], ["O", 0.7888, 0.9416, 0.6463], ["O", 0.0123, 0.547, 0.8943], ["O", 0.1383, 0.9901, 0.5615], ["Ga", 0.7662, 0.0465, 0.4848], ["O", 0.1623, 0.1433, 0.7617], ["O", 0.4, 0.1408, 0.8275], ["O", 0.139, 0.5751, 0.4699], ["Hf", 0.4292, 0.9436, 0.6133], ["O", 0.1388, 0.2908, 0.4883], ["O", 0.5186, 0.7181, 0.5447], ["O", 0.2202, 0.5833, 0.6299], ["Hf", 0.7489, 0.2598, 0.9297], ["O", 0.2484, 0.6002, 0.5445], ["O", 0.6211, 0.2335, 0.801], ["O", 0.4387, 0.5262, 0.6039], ["Hf", 0.2677, 0.9597, 0.5191], ["O", 0.3669, 0.3679, 0.9754], ["Hf", 0.695, 0.5064, 0.7606], ["O", 0.5857, 0.9262, 0.5895], ["O", 0.8475, 0.3431, 0.5659], ["O", 0.0194, 0.7677, 0.8633], ["O", 0.026, 0.9641, 0.9045], ["Ga", 0.4152, 0.2147, 0.5544], ["Ga", 0.3918, 0.1659, 0.6721], ["O", 0.3281, 0.3611, 0.7918], ["O", 0.7709, 0.8651, 0.8821], ["Ga", 0.8469, 0.7499, 0.5425], ["O", 0.9236, 0.2337, 0.9477], ["Hf", 0.4185, 0.9663, 0.808], ["Hf", 0.4647, 0.3128, 0.8224], ["O", 0.3349, 0.1339, 0.5095], ["O", 0.7914, 0.3744, 0.8782], ["O", 0.0572, 0.4421, 0.5412], ["Hf", 0.3042, 0.4142, 0.6198], ["Ga", 0.5345, 0.6136, 0.8241], ["Ga", 0.6388, 0.6206, 0.5256], ["O", 0.4325, 0.2948, 0.6367], ["O", 0.7011, 0.9923, 0.5326], ["O", 0.6446, 0.1041, 0.4546], ["O", 0.4743, 0.0507, 0.9118], ["O", 0.5604, 0.8454, 0.9259], ["Ga", 0.0237, 0.9077, 0.592], ["Ga", 0.1147, 0.689, 0.5278], ["Hf", 0.3119, 0.7186, 0.7723], ["Ga", 0.4949, 0.7232, 0.6845], ["O", 0.9096, 0.3884, 0.4623], ["O", 0.6113, 0.3874, 0.7278], ["Ga", 0.5795, 0.8756, 0.5297], ["Hf", 0.6261, 0.1818, 0.7411], ["O", 0.874, 0.1696, 0.7813], ["Hf", 0.6343, 0.8879, 0.758], ["Ga", 0.298, 0.3753, 0.9222], ["O", 0.9777, 0.178, 0.7003], ["Ga", 0.7037, 0.2865, 0.5888], ["O", 0.1405, 0.3294, 0.6219], ["O", 0.3644, 0.4184, 0.4749], ["O", 0.8366, 0.6075, 0.8429], ["O", 0.8193, 0.6687, 0.6538], ["O", 0.6482, 0.6746, 0.7849], ["Hf", 0.2284, 0.4382, 0.5107], ["Hf", 0.1467, 0.8961, 0.8545], ["Ga", 0.95, 0.6487, 0.7226], ["O", 0.3477, 0.715, 0.708], ["Hf", 0.1726, 0.4277, 0.7798], ["O", 0.0291, 0.0268, 0.632], ["Hf", 0.0497, 0.14, 0.9121], ["O", 0.3314, 0.8554, 0.5681], ["O", 0.9506, 0.5097, 0.6196], ["O", 0.3814, 0.6361, 0.8185], ["O", 0.4754, 0.2205, 0.7158], ["Ga", 0.7421, 0.9917, 0.5912], ["O", 0.8476, 0.1847, 0.4904], ["O", 0.041, 0.7269, 0.9529], ["O", 0.4396, 0.0144, 0.6674], ["O", 0.2084, 0.7993, 0.4952], ["O", 0.2287, 0.1651, 0.6677], ["O", 0.4598, 0.9316, 0.4953], ["O", 0.8775, 0.8752, 0.9766], ["O", 0.402, 0.3161, 0.8819], ["O", 0.2343, 0.7672, 0.8978], ["Hf", 0.6371, 0.9953, 0.8943], ["Ga", 0.2462, 0.5906, 0.6908], ["Hf", 0.33, 0.1277, 0.8863], ["O", 0.3728, 0.8057, 0.9785], ["O", 0.6973, 0.1617, 0.8764], ["O", 0.8709, 0.9277, 0.4643], ["O", 0.5725, 0.5843, 0.6912], ["O", 0.5704, 0.4606, 0.8105], ["O", 0.0913, 0.3706, 0.722], ["Ga", 0.9289, 0.8462, 0.7767], ["O", 0.9898, 0.6944, 0.7786], ["O", 0.8053, 0.6713, 0.926], ["O", 0.3259, 0.949, 0.8643], ["Ga", 0.0583, 0.6303, 0.6295], ["O", 0.7319, 0.0588, 0.9464], ["O", 0.729, 0.0272, 0.7231], ["Ga", 0.7436, 0.7436, 0.8384], ["O", 0.1337, 0.5381, 0.8235], ["O", 0.6065, 0.5123, 0.489], ["Ga", 0.1361, 0.6393, 0.917], ["O", 0.7682, 0.2454, 0.7044], ["O", 0.3539, 0.4618, 0.6815], ["O", 0.313, 0.3463, 0.559], ["O", 0.5376, 0.034, 0.7646], ["Ga", 0.6465, 0.7077, 0.9244], ["O", 0.4359, 0.7701, 0.6331], ["O", 0.7562, 0.6251, 0.567], ["O", 0.2184, 0.5758, 0.7478], ["O", 0.944, 0.1827, 0.8623], ["O", 0.0359, 0.2111, 0.5666], ["Ga", 0.0051, 0.3763, 0.5925], ["O", 0.5973, 0.2661, 0.9563]]}, "definitions": "The barrier for holes is the channel's valence edge less the insulator's, and that for electrons is the insulator's conduction edge less the channel's. By our own rule, the glass's valence edge passes over one filled level for every 20 anions, which in oxides usually puts it 0.2 to 0.7 eV under the highest, and with nitrogen can put it further. Its conduction edge passes over up to as many empty levels that are spread over fewer than ten atoms.", "run_times": ["r²SCAN and HSE06 on the channel's crystal in our DFT code (8 atoms): 46 s on 16 vCPUs (Intel Xeon).", "melt, quench and vibrations of the glass with PET-MAD, 6 runs (110 atoms): 1,076 to 1,685 s each on 4 vCPUs (Intel Xeon).", "r²SCAN relaxation of the glass in our DFT code, 6 runs (110 atoms): 216 to 539 s each on 16 vCPUs (AMD EPYC).", "levels of the glass in our DFT code, once with HSE06 and twice with dielectric-dependent PBE0, 6 runs (110 atoms): 463 to 854 s each on 16 vCPUs (AMD EPYC, Intel Xeon).", "melt and quench of the insulator on the channel with PET-MAD, 10 runs (243 atoms): 553 to 1,423 s each on 16 vCPUs (AMD EPYC, Intel Xeon).", "r²SCAN relaxation of the stack in our DFT code, 10 runs (243 atoms): 373 to 686 s each on 16 vCPUs (AMD EPYC, Intel Xeon)."]}